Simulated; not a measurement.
{"formula": "Pb3Te2I2", "space_group": "C2/m", "property": "Bader charges", "method": {"name": "r²SCAN+rVV10, with Bader's analysis of the density", "program": "our DFT code", "known_error": "In our tests on over 100 crystals, our DFT code's and VASP's mean charges of an element differed by 0.01 e in the median, and by about 0.3 e at most, in perchlorates, where our DFT code's match a calculation with all the electrons."}, "notes": ["A Bader charge is not an oxidation state: in a salt it's usually smaller, and in an alloy it also counts how the atoms share the space.", "Our own script averages the atoms' charges, and gives any maximum of the density on a bond between two like atoms of a non-metal or metalloid to those atoms.", "The values leave out spin–orbit coupling.", "The remaining notes are on the crystal's structure and ground state.", "Without spin–orbit coupling, the gap in r²SCAN+rVV10 of a compound of Pb, Bi or Po can be far wider than the real one, as it is in PbTe and Bi₂Te₃.", "With spin–orbit coupling a gap in r²SCAN+rVV10 is usually too narrow, so it needn't be nearer the real one than the gap without."], "values": {"mean_charges_e": {"Pb": 0.84, "Te": -0.73, "I": -0.53}, "mean_basin_volumes_Å3": {"Pb": 27.8, "Te": 43.9, "I": 48.9}}, "structure": {"cell": {"a": 15.104, "b": 4.577, "c": 7.922, "beta": 98.75}, "sites": [["Pb", "2a", 0, 0, 0], ["Pb", "4i", 0.2554, 0, 0.7725], ["Te", "4i", 0.374, 0, 0.1263], ["I", "4i", 0.1162, 0, 0.3774]], "relaxed_in": "r²SCAN+rVV10", "starting_structure": "a calculated one from the Alexandria database"}, "ground_state": {"method": "r²SCAN+rVV10", "program": "our DFT code", "energy_above_hull_meV_per_atom": 27, "magnetic_order": "none"}, "run_times": {"this_property": ["Our DFT code, r²SCAN+rVV10 single point with Bader charges (7 atoms, 128 k-points): 37 s on 4 vCPUs (Intel Xeon)."]}}